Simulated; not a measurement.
{"formula": "Ag2CuSbS4", "space_group": "I-42m", "property": "orbital make-up of the electronic states", "method": {"name": "r²SCAN, with Löwdin's projections of the states", "program": "our DFT code", "known_error": "In our tests on 61 crystals, our DFT code and VASP agreed within 0.05 eV on a centre and 1 point on a share nine times in ten, but another choice of orbitals often changes a share by 10 to 60% of itself, and typically moves a centre by 0.1 eV, or by 0.3 for an early metal's d and 0.7 for a metal's p."}, "notes": ["Our DFT code projects the states on free atoms' orbitals, made orthogonal by Löwdin's method, and our own script averages over energy, so counts and shares are approximate.", "A shell's centre is the mean energy of the middle 80% of its filled states, over all its element's atoms, and its marks are the means around their 10% and 90% points. Its count includes its share of the bonds, so a formally empty shell has one too.", "Energies are from the Fermi level, and states are counted down to −12 eV, or −17 for Sb 5s, Sb 5p and S 3p. A shell may have gaps between its marks, so its centre is a mean and needn't be a level. Weight in a distant band can pull a mark far out, and the centre too.", "Densities of states are of both spins, and are converged to about 5%, except beside narrow peaks and in dips. Those at the Fermi level are averaged over about 0.1 eV, so beside a steep edge they take in its tail.", "The rest of the states lies in shells that aren't named, such as most elements' outer s, or in no orbital, as between the atoms. Most metals' empty p shells aren't projected on, so their neighbours' counts and shares take in part of that weight.", "These states are calculated without spin–orbit coupling, which would split Sb 5p.", "The remaining notes are on the crystal's structure and ground state.", "r²SCAN puts Cu's and Ag's filled d levels too high, so such a compound's gap is typically 0.6 to 1.1 eV too narrow, and can close."], "structure": {"cell": {"a": 5.452, "c": 12.05}, "sites": [["Ag", "4d", 0, 0.5, 0.25], ["Cu", "2a", 0, 0, 0], ["Sb", "2b", 0, 0, 0.5], ["S", "8i", 0.2422, 0.2422, 0.1125]], "relaxed_in": "r²SCAN", "starting_structure": "a calculated one from the Alexandria database"}, "values": {"filled_shells": {"Ag 4d": {"electrons_per_atom": 9.8, "centre_eV": -3.6, "lower_mark_eV": -4.9, "upper_mark_eV": -1.9}, "Cu 3d": {"electrons_per_atom": 9.7, "centre_eV": -1.93, "lower_mark_eV": -3.8, "upper_mark_eV": -0.8}, "Sb 5s": {"electrons_per_atom": 1.5, "centre_eV": -11.23, "lower_mark_eV": -15.0, "upper_mark_eV": -6.4}, "Sb 5p": {"electrons_per_atom": 2.4, "centre_eV": null, "lower_mark_eV": null, "upper_mark_eV": -2.3}, "S 3p": {"electrons_per_atom": 4.8, "centre_eV": -3.72, "lower_mark_eV": -6.1, "upper_mark_eV": -0.8}}, "states_at_the_fermi_level_per_eV_per_atom": 0.004, "mean_states_per_eV_per_atom_in_ranges_from_the_fermi_level": {"−1.5 to 0 eV": 0.76, "−0.3 to 0 eV": 0.19, "0 to 0.3 eV": 0.003, "0 to 1.5 eV": 0.17}, "shares_at_the_fermi_level_percent": {"S 3p": 58, "Cu 3d": 21, "Ag 4d": 16, "Sb 5p": 1, "the rest": 3}, "states_at_the_fermi_level_per_eV_per_atom_of_its_element": {"Ag 4d": 0.002, "Cu 3d": 0.006, "Sb 5s": 0.0, "Sb 5p": 0.0, "S 3p": 0.004}}, "ground_state": {"method": "r²SCAN", "program": "our DFT code", "energy_above_hull_meV_per_atom": 33, "magnetic_order": "none"}, "notes_on_the_results": {"notes": ["Part of Sb 5p lies far down, among the s bands, which pull its lower mark down to −13.7 eV, and can pull its centre too, which comes out at −6.61 eV, so neither is given as a value.", "Within 1.5 eV of the Fermi level the density of states, per eV and atom and averaged over about 0.1 eV, is highest (1.23) at −1.10 eV. It stays above half of that from −2.88 to −0.33 eV. Within 1.5 eV of the Fermi level it is lowest (0.002) at +0.10 eV."]}, "run_times": {"this_property": ["Our DFT code, r²SCAN single point with density of states (8 atoms, 7×7×7 k-mesh, 13×13×13 k-mesh for the density of states): 21 s on 16 vCPUs (AMD EPYC)."]}}